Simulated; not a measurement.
{"formula": "C9H16DyNaO9", "space_group": "P-1", "property": "band gap", "method": {"name": "HSE06, without phonons or spin–orbit coupling", "program": "our DFT code"}, "notes": ["Real 4f levels can lie within the gap, and absorb light below it.", "Coordinates of k are in the reciprocal axes of the conventional cell.", "The remaining notes are on the crystal's structure and ground state.", "Dy is calculated as trivalent, with its 4f electrons held in the core, so their moment and levels are left out. Its PAW file is pslibrary's, regenerated with an added f projector that was set by agreement with VASP."], "caution": "The crystal's structure or ground state is in some doubt; see the notes after the results.", "structure": {"cell": {"a": 8.928, "b": 9.024, "c": 8.882, "alpha": 108.87, "beta": 97.34, "gamma": 94.34}, "sites": [["Na", "1a", 0, 0, 0], ["Na", "1e", 0.5, 0.5, 0], ["Dy", "2i", 0.1341, 0.3442, 0.945], ["H", "2i", 0.0985, 0.9164, 0.4053], ["H", "2i", 0.066, 0.1114, 0.4172], ["H", "2i", 0.1351, 0.4585, 0.4446], ["H", "2i", 0.1553, 0.0413, 0.7212], ["H", "2i", 0.1665, 1.0004, 0.2681], ["H", "2i", 0.1287, 0.6583, 0.5607], ["H", "2i", 0.2665, 0.6065, 0.4289], ["H", "2i", 0.3122, 0.8211, 0.8017], ["H", "2i", 0.3194, 0.955, -0.0027], ["H", "2i", 0.4445, 0.1578, 0.3132], ["H", "2i", 0.3276, 0.2743, 0.4354], ["H", "2i", 0.4499, 0.8103, 0.9582], ["H", "2i", 0.3762, 0.8786, 0.2501], ["H", "2i", 0.4099, 0.6972, 0.2751], ["H", "2i", 0.5005, 0.6352, 0.5974], ["H", "2i", 0.5504, 0.1214, 0.5581], ["C", "2i", 0.042, 0.5966, 0.3095], ["C", "2i", 0.074, -0.0066, 0.3352], ["C", "2i", 0.1499, 0.5801, 0.4453], ["C", "2i", 0.2212, 0.7174, 0.9597], ["C", "2i", 0.317, 0.297, 0.2026], ["C", "2i", 0.3337, 0.8338, 0.9296], ["C", "2i", 0.3901, 0.1532, 0.7262], ["C", "2i", 0.4034, 0.2732, 0.3478], ["C", "2i", 0.453, 0.8221, 0.3142], ["O", "2i", 0.0717, 0.3314, 0.6656], ["O", "2i", 0.0641, 0.0669, 0.7786], ["O", "2i", 0.0687, 0.538, 0.1648], ["O", "2i", 0.096, 0.7624, -0.0036], ["O", "2i", 0.2028, 0.1981, 0.1207], ["O", "2i", 0.2576, 0.5813, 0.9437], ["O", "2i", 0.3079, 0.0245, 0.6531], ["O", "2i", 0.3508, 0.2651, 0.8385], ["O", "2i", 0.3559, 0.4146, 0.163]], "relaxed_in": "r²SCAN+rVV10", "starting_structure": "a measured one from the Crystallography Open Database"}, "values": {"band_gap_eV": 6.52, "gap_type": "indirect, but nearly direct", "valence_top_at": "zone-boundary point k = (0.5, 0, 0)", "conduction_bottom_at": "zone-boundary point k = (0.5, 0.5, −0.5)", "least_direct_gap_eV": 6.54, "least_direct_gap_at": "zone-boundary point k = (0.5, 0.5, −0.5)"}, "ground_state": {"method": "r²SCAN+rVV10", "program": "our DFT code", "energy_above_hull_meV_per_atom": 87, "band_gap_eV": 5.2, "magnetic_order_without_4f_moments": "none"}, "notes_on_the_results": {"notes": ["The remaining notes are on the crystal's structure and ground state.", "The crystal's relaxation moved far from the starting structure.", "Its volume ends 9% smaller and its cell's c ends 9% shorter than in the measured structure from which it began. The calculation leaves out thermal and zero-point expansion."], "on_the_method": {"known_error": "In our tests on 19 crystals other than halides to which it gave over 6 eV, HSE06 missed the measured gap, mostly an edge of absorption, by 0.65 eV on average, and was usually too narrow."}}, "run_times": {"this_property": ["Our DFT code, HSE06 single point with band energies (72 atoms, 12 k-points, bands at 6 k-points): 6.4 min on 32 vCPUs (AMD EPYC)."]}}